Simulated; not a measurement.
{"formula": "Ag3As", "space_group": "Pm-3m", "property": "plasma frequency and Fermi velocity", "method": {"name": "r²SCAN", "program": "The DFT code and BoltzTraP2 26.3.1", "known_error": "In our tests on 28 metals, its plasma frequencies missed the measured ones by 13% in the median and were mostly too high, most of all in the magnets Fe and FeSn, at 1.7 and 2.6 times the measured."}, "notes": ["BoltzTraP2 interpolated the bands from 650 irreducible k-points. The sums over the Fermi surface are at 300 K, without spin–orbit coupling. The plasma frequency is Drude's, unscreened. All electrons are taken to have one mean free path λ, which isn't calculated. Correlations that make electrons heavier are left out."], "values": {"plasma_frequency_eV": 7.04, "rms_fermi_velocity_1e5_m_per_s": 10.5, "resistivity_times_mean_free_path_1e-16_ohm_m2": 10.7}, "structure": {"cell": {"a": 4.132}, "sites": [["Ag", "3c", 0, 0.5, 0.5], ["As", "1a", 0, 0, 0]], "relaxed_in": "r²SCAN", "starting_structure": "a calculated one from the Alexandria database"}, "ground_state": {"method": "r²SCAN", "program": "dft", "energy_above_hull_meV_per_atom": 97, "magnetic_order": "none"}, "notes_on_the_results": {"notes": ["On their own k-mesh, these sums have 0.30 states per eV and atom at the Fermi level.", "The remaining notes are on the crystal's structure and ground state.", "Another structure of this formula, one built by analogy with a form of Ag₃Sb, in space group Pmmn, lies 11 meV per atom below the crystal."]}, "run_times": {"this_property": ["r²SCAN single point with band energies, 7 runs (4 atoms, 686 k-points): from 5 s (bands at 56 k-points) to 21 s (bands at 320 k-points) on 4 vCPUs, summing to 86 s.", "BoltzTraP2, band interpolation and Boltzmann transport, 4 runs (4 atoms, 3 bands): from 7 s (56 irreducible k-points) to 12 s (650 irreducible k-points) on 4 vCPUs (Intel Xeon), summing to 36 s.", "Together these used 8.1 vCPU-minutes."]}}